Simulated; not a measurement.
{"formula": "Ca2BiF", "space_group": "P2_1/c", "property": "point defect", "of": {"defect": "interstitial Ca"}, "method": {"name": "HSE06 supercell at one k-point, with the atoms held where r²SCAN+rVV10 left them after a search in PBEsol, and corrected for its size", "program": "VASP 6.6.1, with our DFT code for the band gap and the permittivities, and pydefect 0.10.1 for the correction"}, "notes": ["Charges from +2 to −2 were calculated, in a supercell of 48 atoms whose images lie 9.7 Å apart. There, at one mean-value k-point, away from Γ, VASP relaxed twelve defect structures with PBEsol, and then, with r²SCAN+rVV10, the best at each charge that the defect held. A relaxation stops, often at its first step in the second functional, once it is predicted to gain under 4 meV more in the first or 8 meV in the second, and that gain is counted. One that runs out of steps may have up to 50 meV left. The size correction (after Kumagai and Oba) uses a static permittivity of 13 to 29 by axis.", "Only its likeliest places were calculated, so a lower one may have been missed. Only the nearest neighbours are listed, so longer bonds may be left out.", "The remaining notes are on the crystal's structure and ground state.", "Without spin–orbit coupling, the gap in r²SCAN+rVV10 of a compound of Pb, Bi or Po can be far wider than the real one, as it is in PbTe and Bi₂Te₃.", "With spin–orbit coupling a gap in r²SCAN+rVV10 is usually too narrow, so it needn't be nearer the real one than the gap without."], "caution": "Some of these results are doubtful; see the notes after them.", "values": {"host_band_gap_eV": 1.56, "stable_charges": null, "transition_levels": [{"charges": "+2/+1", "above_valence_band_eV": null, "below_conduction_band_eV": null}, {"charges": "+1/0", "above_valence_band_eV": null, "below_conduction_band_eV": null}]}, "structure": {"cell": {"a": 9.001, "b": 6.67, "c": 7.064, "beta": 101.91}, "sites": [["Ca", "4e", 0.0428, 0.2398, 0.3807], ["Ca", "4e", 0.3574, 0.5064, 0.2185], ["Bi", "4e", 0.2821, 0.5113, 0.688], ["F", "4e", 0.0993, 0.0449, 0.6561]], "relaxed_in": "r²SCAN+rVV10", "starting_structure": "a calculated one from the Alexandria database"}, "ground_state": {"method": "r²SCAN+rVV10", "program": "our DFT code", "energy_above_hull_meV_per_atom": 18, "magnetic_order": "none"}, "notes_on_the_results": {"notes": ["VASP then ran HSE06 on three of the defect's structures and on the perfect cell, with the atoms held. Those are the states that were stable in r²SCAN or might become so, and the hybrid hasn't tested any other charge. The valence-band top is the perfect cell's highest level, moved by r²SCAN's step from its k-point to the true top, and the gap of 1.6 eV is HSE06's by our DFT code. These values leave out spin–orbit coupling, which narrows the ground state's gap by 0.42 eV.", "As the Fermi level rises through the gap, the defect's charge seems to go from +2 to +1, then 0. (+2/+1) isn't settled: at a charge of +1, the search for a trapped electron found only one that has at most a quarter of its orbital on any one atom, and whose depth this method can't give. Such a carrier can still be a small polaron that one atom shares with its neighbours. By r²SCAN or r²SCAN+rVV10, with the self-interaction taken out, most that we examined had over two thirds of their orbital on seven atoms. (+1/0) isn't settled: at a charge of +1, the search for a trapped electron found only one that has at most a quarter of its orbital on any one atom, and whose depth this method can't give. It isn't known whether the defect can turn negative.", "Counting from the valence-band top, the study from r²SCAN+rVV10's energies, in the same gap, has (+2/+1) not settled; (+1/0) not settled. Not all of that study's levels are settled.", "At a charge of +2, it has 4 Bi at 3.10 to 3.18 Å and 4 Ca at 3.25 to 3.35 Å.", "These further numbers aren't settled. By HSE06's own states, at +2, +1 and 0, (+2/+1) lies 0.01 eV inside the conduction band, and (+1/0) lies 0.37 eV inside the conduction band. The energy of an electron in a wide orbital depends on the cell. At its one k-point, the perfect crystal's lowest empty level lies 0.60 eV above the conduction-band bottom, and the electron gains up to 0.11 eV by exchange with itself."], "on_the_method": {"known_error": "This sort of defect wasn't checked systematically, but donors' levels deeper than 0.1 eV were 0.3 eV from measured ones on average, and anion vacancies' 0.5 eV."}}, "run_times": {"this_property": ["Our DFT code, r²SCAN single point (16 atoms, 24 k-points): 14 s on 4 vCPUs (AMD EPYC).", "Our DFT code, r²SCAN single point (16 atoms, 90 k-points): 11 s on 16 vCPUs (AMD EPYC).", "Our DFT code, r²SCAN single point with band energies (16 atoms, 24 k-points, bands at 74 k-points): 17 s on 16 vCPUs (AMD EPYC).", "Our DFT code, r²SCAN single point with band energies, 3 runs (16 atoms): from 17 s (24 k-points, bands at 10 k-points) to 24 s (24 k-points, bands at 22 k-points) on 4 vCPUs (AMD EPYC), summing to 62 s.", "Our DFT code, HSE06 single point with band energies (16 atoms, 40 k-points, bands at 2 k-points): 2.1 min on 32 vCPUs (AMD EPYC).", "Our DFT code, r²SCAN DFPT Γ-point phonons, permittivity and Born charges with their ground state (16 atoms, 36 k-points, 100-point k-mesh for the density and further k-points of its own for the field's response): 2.0 min on 16 vCPUs (AMD EPYC).", "pydefect, finite-size charge corrections, 19 runs: 2 to 3 s each on 4 vCPUs (AMD EPYC), summing to 46 s.", "Its runs, timed or not, include those on the perfect crystal, and the semilocal search for the defect's structures."]}}